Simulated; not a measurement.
{"formula": "C12H17PS3", "space_group": "P2_1", "property": "band gap", "method": {"name": "HSE06, without phonons or spin–orbit coupling, but for the values that name the coupling", "program": "dft", "known_error": "In our tests on crystals of molecules or rare-gas atoms, HSE06's gap was 2 to 4.6 eV narrower than our G₀W₀'s and 3.8 narrower than one measured band gap, though 0.3 above one edge of absorption."}, "notes": ["Coordinates of k are in the reciprocal axes of the conventional cell."], "values": {"band_gap_eV": 4.13, "gap_type": "indirect", "valence_top_at": "zone-boundary point k = (0, 0.5, 0.5)", "conduction_bottom_at": "zone-boundary point k = (0.5, 0, 0)", "least_direct_gap_eV": 4.2, "least_direct_gap_at": "zone-boundary point k = (0.5, 0, 0)", "band_gap_with_spin_orbit_eV": 4.13}, "structure": {"cell": {"a": 6.549, "b": 7.129, "c": 14.478, "beta": 100.41}, "sites": [["C", "2a", 0.0132, 0, 0.4902], ["C", "2a", 0.0586, 0.033, 0.5861], ["C", "2a", 0.1417, 0.4514, 0.0581], ["C", "2a", 0.1618, 0.0344, 0.4346], ["C", "2a", 0.2116, 0.2634, 0.1034], ["C", "2a", 0.2549, 0.099, 0.6277], ["C", "2a", 0.2869, 0.9021, 0.8016], ["C", "2a", 0.3568, 0.1004, 0.4757], ["C", "2a", 0.3679, 0.7868, 0.116], ["C", "2a", 0.4037, 0.7432, 0.7639], ["C", "2a", 0.4048, 0.1314, 0.5721], ["C", "2a", 0.4348, 0.7283, 0.2178], ["H", "2a", 0.0588, 0.5083, 0.3709], ["H", "2a", 0.0408, 0.4197, 0.9912], ["H", "2a", 0.0512, 0.5328, 0.1005], ["H", "2a", 0.0732, 0.1747, 0.0966], ["H", "2a", 0.1384, 0.4465, 0.5414], ["H", "2a", 0.1247, 0.0092, 0.3596], ["H", "2a", 0.1207, 0.8683, 0.7854], ["H", "2a", 0.2204, 0.8608, 0.1096], ["H", "2a", 0.3263, 0.6269, 0.2383], ["H", "2a", 0.3462, 0.7247, 0.6886], ["H", "2a", 0.3213, 0.1935, 0.0662], ["H", "2a", 0.3296, 0.914, 0.8778], ["H", "2a", 0.369, 0.6131, 0.7979], ["H", "2a", 0.4317, 0.8539, 0.2614], ["H", "2a", 0.473, 0.1283, 0.4327], ["H", "2a", 0.4418, 0.682, 0.3972], ["H", "2a", 0.4812, 0.8824, 0.0947], ["P", "2a", 0.3031, 0.1368, 0.7533], ["S", "2a", 0.1015, 0.3065, 0.7957], ["S", "2a", 0.3172, 0.2622, 0.2286], ["S", "2a", 0.3418, 0.6038, 0.0276]], "relaxed_in": "r²SCAN+rVV10", "starting_structure": "a measured one from the Crystallography Open Database"}, "ground_state": {"method": "r²SCAN+rVV10", "program": "dft", "energy_above_hull_meV_per_atom": 104, "band_gap_eV": 3.26, "magnetic_order": "none"}, "notes_on_the_results": {"notes": ["Spin–orbit coupling doesn't change the gap in r²SCAN on this structure, and so is taken not to change HSE06's."]}, "run_times": {"this_property": ["HSE06 single point with band energies (66 atoms, 12 k-points, bands at 6 k-points): 32 s on 32 vCPUs (Intel Xeon).", "r²SCAN single point, 2 runs (66 atoms): 10 s (18 k-points) and 41 s (60 k-points) on 16 vCPUs.", "r²SCAN single point with band energies, 3 runs (66 atoms, 18 k-points): from 10 s (bands at 11 k-points) to 27 s (bands at 52 k-points) on 16 vCPUs (AMD EPYC), summing to 52 s.", "r²SCAN+SOC single point with band energies (66 atoms, 18 k-points, with a search for the band edges over many further k-points): 3.7 min on 16 vCPUs (Intel Xeon).", "Together these used 1.7 vCPU-hours.", "Of these, the runs added for a study of the band edges with spin–orbit coupling (methods run: r²SCAN, r²SCAN+SOC) used 87 vCPU-minutes.", "A calculation may also rest on runs that weren't added for it."]}}